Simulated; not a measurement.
{"formula": "Sc5Ga2Sb2", "space_group": "Cmce", "property": "orbital make-up of the electronic states", "method": {"name": "r²SCAN, with Löwdin's projections of the states", "program": "our DFT code", "known_error": "In our tests on 61 crystals, our DFT code and VASP agreed within 0.05 eV on a centre and 1 point on a share nine times in ten, but another choice of orbitals often changes a share by 10 to 60% of itself, and typically moves a centre by 0.1 eV, or by 0.3 for an early metal's d and 0.7 for a metal's p."}, "notes": ["Our DFT code projects the states on free atoms' orbitals, made orthogonal by Löwdin's method, and our own script averages over energy, so counts and shares are approximate.", "A shell's centre is the mean energy of the middle 80% of its filled states, over all its element's atoms, and its marks are the means around their 10% and 90% points. Its count includes its share of the bonds, so a formally empty shell has one too.", "Energies are from the Fermi level, and states are counted down to −17 eV. A shell may have gaps between its marks, so its centre is a mean and needn't be a level. Weight in a distant band can pull a mark far out, and the centre too.", "Densities of states are of both spins, and are converged to about 5%, except beside narrow peaks and in dips. Those at the Fermi level are averaged over about 0.1 eV, so beside a steep edge they take in its tail.", "The rest of the states lies in shells that aren't named, such as most elements' outer s, or in no orbital, as between the atoms. Most metals' empty p shells aren't projected on, so their neighbours' counts and shares take in part of that weight.", "The d shell of Sc is wide enough to take in part of the neighbours' states, so its weight in the filled states and at the Fermi level can be too high.", "These states are calculated without spin–orbit coupling, which would split Sb 5p."], "caution": "The crystal's structure or ground state is in some doubt; see the notes after the results.", "values": {"filled_shells": {"Sc 3d": {"electrons_per_atom": 1.8, "centre_eV": -1.89, "lower_mark_eV": -5.5, "upper_mark_eV": -0.5}, "Ga 4s": {"electrons_per_atom": 1.2, "centre_eV": -6.56, "lower_mark_eV": -7.9, "upper_mark_eV": -4.0}, "Ga 4p": {"electrons_per_atom": 2.8, "centre_eV": -2.03, "lower_mark_eV": -5.2, "upper_mark_eV": -0.8}, "Sb 5s": {"electrons_per_atom": 1.6, "centre_eV": -9.84, "lower_mark_eV": -10.5, "upper_mark_eV": -7.6}, "Sb 5p": {"electrons_per_atom": 4.0, "centre_eV": -2.99, "lower_mark_eV": -4.4, "upper_mark_eV": -1.3}}, "states_at_the_fermi_level_per_eV_per_atom": 0.4, "mean_states_per_eV_per_atom_in_ranges_from_the_fermi_level": {"−1.5 to 0 eV": 0.6, "−0.3 to 0 eV": 0.23, "0 to 0.3 eV": 1.0, "0 to 1.5 eV": 0.87}, "shares_at_the_fermi_level_percent": {"Sc 3d": 88, "Ga 4p": 4, "Sb 5p": 1, "the rest": 6}, "states_at_the_fermi_level_per_eV_per_atom_of_its_element": {"Sc 3d": 0.63, "Ga 4s": 0.006, "Ga 4p": 0.076, "Sb 5s": 0.003, "Sb 5p": 0.023}}, "structure": {"cell": {"a": 14.41, "b": 7.448, "c": 7.454}, "sites": [["Sc", "4a", 0, 0, 0], ["Sc", "16g", 0.1275, 0.168, 0.3325], ["Ga", "8f", 0, 0.1279, 0.6266], ["Sb", "8d", 0.2058, 0, 0]], "relaxed_in": "r²SCAN", "starting_structure": "a calculated one from the Alexandria database"}, "ground_state": {"method": "r²SCAN", "program": "our DFT code", "energy_above_hull_meV_per_atom": 0, "magnetic_order": "ferromagnetic", "kind_of_order_is_decided_in_this_method": false}, "notes_on_the_results": {"notes": ["Within 1.5 eV of the Fermi level the density of states, per eV and atom and averaged over about 0.1 eV, is highest (1.10) at +0.20 eV. It stays above half of that from +0.03 to +0.78 eV. Within 1.5 eV of the Fermi level it is lowest (0.20) at −0.50 eV.", "The remaining notes are on the crystal's structure and ground state.", "The magnetic order is undecided, since the lowest states are too close to rank with confidence. DFT often gives a metal weak moments that the real one lacks, so this one's may not be real."]}, "run_times": {"this_property": ["Our DFT code, r²SCAN single point with density of states (18 atoms, 180 k-points, 900-point k-mesh for the density of states, spin-polarised): 2.4 min on 16 vCPUs (AMD EPYC)."]}}